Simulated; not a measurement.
{"formula": "Sr4ZnTi3O12", "space_group": "Im-3m", "property": "magnetic ground state among collinear orders", "method": {"name": "r²SCAN", "program": "dft", "known_error": "On oxides and halides that come out as metals without a U in our tests, it told rightly whether a magnet has a net moment or is an antiferromagnet in 25 of 44, and gave moments to 32 of 38 that have no magnetic order. Its competing phases and elements may have used any of our builds. Put on one zero, their energies agreed within 0.13 meV per atom in nine of ten, but about one magnetic run in fifty ended in another state."}, "notes": ["The moments are spins alone, and a site's is that within a sphere whose radius is about 0.4 of its atom's shortest bond.", "A label such as O1 counts that element's sites, in the structure's order.", "r²SCAN can give a metal moments that are too large, or that the real one lacks, and can choose the wrong order."], "caution": "Some of these results are doubtful; see the notes after them.", "values": {"magnetic_order": "ferromagnetic", "kind_of_order_is_decided_in_this_method": true, "net_moment_μB_per_formula_unit": 1.99, "magnetisation_T": 0.096, "site_moments_μB": {"Zn": 0.17, "Ti": -0.03, "O1": 0.11, "O2": 0.21}, "spin_polarisation_at_fermi_level_percent": -82, "list_of_orders": [{"order": "parallel spins (0.1 μB on Zn)", "energy_meV_per_magnetic_atom": 0}, {"order": "parallel spins (0.1 μB on Zn and 0.1 μB on O)", "energy_meV_per_magnetic_atom": 5.3}, {"order": "spins opposed in all of the O2–O2 pairs at 4.76 Å (0.1 μB on Zn)", "energy_meV_per_magnetic_atom": 18.0}, {"order": "no moments", "energy_meV_per_magnetic_atom": 37}]}, "structure": {"cell": {"a": 7.841}, "sites": [["Sr", "8c", 0.25, 0.25, 0.25], ["Zn", "2a", 0, 0, 0], ["Ti", "6b", 0, 0.5, 0.5], ["O", "12d", 0.25, 0, 0.5], ["O", "12e", 0.2567, 0, 0]], "relaxed_in": "r²SCAN", "starting_structure": "a calculated one from the Alexandria database"}, "ground_state": {"method": "r²SCAN", "program": "dft", "energy_above_hull_meV_per_atom": 78}, "notes_on_the_results": {"notes": ["By their coarse meshes of k-points, the list's energies can be several meV off.", "The polarisation is averaged over about 0.1 eV, and is negative since it favours the minority spin.", "This is the lowest state found from 11 collinear starts. The list's distances and energies, per Zn, are from rougher runs with fewer k-points, on the structure relaxed from parallel spins. With the full k-points, and relaxed only where that promised a gain, the best other state lies 18.6 meV per Zn higher.", "Its largest moments lie on anions, and r²SCAN could have missed a gap that needs a distortion, or an order of the orbitals or charges.", "The ground state's Fermi level lies about 0.6 eV below a gap of about 2.5 eV, with 2 holes between them for every 20 atoms. The majority spin has a gap of 3.17 eV, with the Fermi level within 0.05 eV of its lower edge. The crystal's carriers and moments are those of holes in its anions' p bands. A functional without exact exchange spreads such holes too far, and so can a hybrid on the same symmetric structure. A real crystal would probably trap them, on single anions or in bonds between two, and not be a magnetic metal."]}}